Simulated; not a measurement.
{"formula": "K2LiPdF6", "space_group": "I4/mmm", "property": "electric field gradients and quadrupole couplings", "method": {"name": "r²SCAN", "program": "dft", "known_error": "In our tests on 74 crystals, none a known magnet or with a U, 83 quadrupole couplings lay typically 10% from the measured ones, but small ones can be far off, and in four salts with nearly degenerate d orbitals Fe's Mössbauer splittings were mostly 1.6 to 3 times too large."}, "notes": ["The gradients are for atoms at rest. Vzz is the tensor's principal value of largest size. A coupling is the size of eQVzz/h, for the isotope's tabulated quadrupole moment Q (Stone, IAEA, INDC(NDS)-0833, 2021). A site's number counts its element's sites in the structure's order.", "The gradients are those of the magnetic state, whose order, uneven filling of the orbitals or slight distortion can give a site a gradient or an asymmetry that the structure's symmetry forbids. Where it makes a site's atoms differ, the largest is given. An NQR line leaves out the hyperfine field of that order, which would split it.", "The remaining notes are on the crystal's structure and ground state.", "r²SCAN can choose the wrong magnetic order, or give one to a crystal that really has none."], "caution": "The crystal's structure or ground state is in some doubt; see the notes after the results.", "structure": {"cell": {"a": 5.669, "c": 8.27}, "sites": [["K", "4d", 0, 0.5, 0.25], ["Li", "2a", 0, 0, 0], ["Pd", "2b", 0, 0, 0.5], ["F", "4e", 0, 0, 0.2376], ["F", "8h", 0.2555, 0.2555, 0]], "relaxed_in": "r²SCAN", "starting_structure": "a calculated one from the Materials Project"}, "values": {"sites": {"K": {"Vzz_1e21_V_per_m2": 0.54, "asymmetry": 0.0, "isotope": "39K", "quadrupole_coupling_size_MHz": 0.789, "highest_NQR_line_MHz": 0.395}, "Li": {"Vzz_1e21_V_per_m2": -0.141, "asymmetry": 0.0, "Vzz_axis": "along c (towards a neighbouring F)", "isotope": "7Li", "quadrupole_coupling_size_MHz": 0.136, "highest_NQR_line_MHz": 0.068}, "Pd": {"Vzz_1e21_V_per_m2": null}, "F1": {"Vzz_1e21_V_per_m2": 9.59, "asymmetry": 0.0}, "F2": {"Vzz_1e21_V_per_m2": 17.2, "asymmetry": 0.02}}}, "ground_state": {"method": "r²SCAN", "program": "dft", "energy_above_hull_meV_per_atom": 4, "magnetic_order": "antiferromagnetic"}, "notes_on_the_results": {"notes": ["In 10²¹ V/m², Vzz comes out as −17.8 (asymmetry 0.00) at Pd. That isn't given as a value, since it's what is left of large parts that cancel, on which our codes have disagreed.", "The remaining notes are on the crystal's structure and ground state.", "Learned potentials relaxed some other structures of this formula and put them higher, and DFT didn't calculate them, so one may still be lower.", "Without a U, the gap in r²SCAN of a compound with moments on an open d shell can be several times too narrow."]}, "run_times": {"this_property": ["r²SCAN single point with electric field gradients (20 atoms, 150 k-points, spin-polarised): 17 s on 16 vCPUs (Intel Xeon)."]}}